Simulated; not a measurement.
{"formula": "Cu2GaAlS4", "space_group": "I-4", "property": "effective masses", "method": {"name": "r²SCAN without spin–orbit coupling or phonons, as the bare bands' conductivity masses, averaged over each edge's carriers at 300 K", "program": "The DFT code and BoltzTraP2 26.3.1", "known_error": "In our tests against HSE06 with spin–orbit coupling, r²SCAN's mean masses were 8% off for the electrons of 12 semiconductors and 13% off for the holes of nine, which were mostly too light."}, "notes": ["A carrier's mass is the harmonic mean over directions.", "The distance to the next band is the least at one k-point, among the states within 0.1 eV of the edge.", "The remaining notes are on the crystal's structure and ground state.", "r²SCAN puts Cu's and Ag's filled d levels too high, so such a compound's gap is typically 0.6 to 1.1 eV too narrow, and can close."], "values": {"electron_mass_mₑ": 0.24, "electron_masses_by_direction_mₑ": {"in the ab plane": 0.24, "along c": 0.24}, "electron_density_of_states_mass_mₑ": 0.23, "effective_density_of_conduction_states_at_300_K_per_cm3": 2.8e+18, "conduction_bottom_at": "Γ", "distance_to_the_next_conduction_band_eV": 0.57, "hole_mass_mₑ": 1.2, "hole_masses_by_direction_mₑ": {"in the ab plane": 1.4, "along c": 0.93}, "hole_density_of_states_mass_mₑ": 1.2, "effective_density_of_valence_states_at_300_K_per_cm3": 3.4e+19, "valence_top_at": "Γ", "distance_to_the_next_valence_band_eV": 0.09}, "structure": {"cell": {"a": 5.308, "c": 10.49}, "sites": [["Cu", "2a", 0, 0, 0], ["Cu", "2c", 0, 0.5, 0.25], ["Ga", "2b", 0, 0, 0.5], ["Al", "2d", 0, 0.5, 0.75], ["S", "8g", 0.2465, 0.252, 0.626]], "relaxed_in": "r²SCAN", "starting_structure": "a calculated one from the Materials Project"}, "ground_state": {"method": "r²SCAN", "program": "dft", "energy_above_hull_meV_per_atom": 1, "magnetic_order": "none"}, "run_times": {"this_property": ["r²SCAN single point with band energies, 2 runs (8 atoms, 75 k-points): 8 s (bands at 59 k-points) and 9 s (bands at 67 k-points) on 4 vCPUs (AMD EPYC).", "r²SCAN single point with band energies, 4 runs (8 atoms, 75 k-points): from 9 s (bands at 250 k-points) to 12 s (bands at 320 k-points) on 16 vCPUs (AMD EPYC), summing to 41 s.", "BoltzTraP2, band interpolation and Boltzmann transport (8 atoms, 4 bands, 611 irreducible k-points): 29 s on 4 vCPUs (Intel Xeon).", "Together these used 14 vCPU-minutes."]}}